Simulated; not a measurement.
{"formula": "CaMgSi", "space_group": "Pnma", "property": "surface energy and band edges", "of": {"face": "(1 0 1)", "termination": "CaSi, with Ca at 0.22 Å beneath it as cut"}, "method": {"name": "r²SCAN on a slab, with HSE06 for the band edges that are marked so", "program": "dft", "known_error": "In our tests on ten faces, ionisation energies were on average 0.4 eV off in HSE06 and 0.8 in r²SCAN, and up to 1.1 and 1.7 too low (MgO), and seven faces' affinities 0.3 and 0.4 eV off on average, and up to 0.9 and 1.2; the surface energy is untested."}, "notes": ["The cut breaks 12.2 Ca–Mg (3.46 to 3.49 Å), 12.2 Ca–Si (3.08 to 3.15 Å), 8.1 Ca–Ca (3.74 Å) and 4.1 Mg–Si (2.83 Å) bonds per nm², for the two new faces together.", "The Ca–Mg and Ca–Ca pairs were taken for bonds by their distances alone. Here those atoms are at most weakly bonded to each other, so those pairs are better read as contacts.", "The slab is bare and stoichiometric. A learned potential (PET-OMat) chose its cut and starting positions, from which r²SCAN relaxed it, with its middle held. A reconstruction may have been missed."], "caution": "The crystal's structure or ground state is in some doubt; see the notes after the results.", "values": {"surface_energy_J_per_m2": 0.91, "ionisation_energy_eV": 2.86, "electron_affinity_eV": 2.7, "ionisation_energy_hse06_eV": 2.94, "electron_affinity_hse06_eV": 2.65, "gap_at_face_eV": 0.16, "tensile_surface_stress_averaged_over_directions_N_per_m": 0.2, "outer_atoms_move_out_from_slab_middle_A": {"Ca": 0.09, "Si": -0.12}}, "structure": {"cell": {"a": 7.473, "b": 4.426, "c": 8.272}, "sites": [["Ca", "4c", 0.0189, 0.25, 0.1811], ["Mg", "4c", 0.1435, 0.25, 0.5639], ["Si", "4c", 0.271, 0.25, 0.8861]], "relaxed_in": "r²SCAN", "starting_structure": "a measured one from the Crystallography Open Database", "slab": {"atoms": 36, "thickness_A": 16.6, "surface_cell": {"a": 4.43, "b": 11.15, "gamma": 90.0}}}, "ground_state": {"method": "r²SCAN", "program": "dft", "energy_above_hull_meV_per_atom": 0, "magnetic_order": "none"}, "notes_on_the_results": {"notes": ["The remaining notes are on the crystal's structure and ground state.", "Learned potentials relaxed some other structures of this formula and put them higher, and DFT didn't calculate them, so one may still be lower.", "In r²SCAN, a gap as narrow as this crystal's is often half the real one, or less."]}, "run_times": {"this_property": ["The learned potential PET-OMat, first guess at the structure, which DFT may not use (12 atoms): 7 s on 4 vCPUs (Intel Xeon).", "The learned potential PET-OMat, screening and relaxations of candidate slabs, 3 runs (at most 128 atoms): from 35 s (1 face) to 5.6 min (13 faces) on 16 vCPUs, summing to 6.8 min.", "r²SCAN relaxation in a fixed cell, 6 runs (cell with vacuum): from 12 s (24 atoms, 15 k-points, 5 steps) to 28 s (36 atoms, 15 k-points, 4 steps) on 16 vCPUs (AMD EPYC), summing to 2.0 min.", "r²SCAN single point, 5 runs (cell with vacuum): from 10 s (24 atoms, 21 k-points) to 32 s (36 atoms, 28 k-points) on 16 vCPUs (AMD EPYC), summing to 86 s.", "r²SCAN single point, 7 runs: from 13 s (12 atoms, 140 k-points) to 54 s (24 atoms, 28 k-points, cell with vacuum) on 4 vCPUs (AMD EPYC), summing to 2.9 min.", "r²SCAN single point with band energies, 3 runs (36 atoms, cell with vacuum): from 29 s (21 k-points, bands at 21 k-points) to 78 s (28 k-points, bands at 26 k-points) on 16 vCPUs (AMD EPYC), summing to 2.4 min.", "r²SCAN single point with band energies, 2 runs (12 atoms, bands at 1 k-point): 8 s (54 k-points) and 9 s (72 k-points) on 4 vCPUs (AMD EPYC).", "HSE06 single point with band energies, 3 runs (12 atoms, 54 k-points): from 25 s (bands at 1 k-point) to 32 s (bands at 4 k-points) on 16 vCPUs (AMD EPYC), summing to 84 s.", "HSE06 single point, 3 runs (24 atoms, cell with vacuum): from 4.8 min (12 k-points) to 5.5 min (8 k-points) on 16 vCPUs (AMD EPYC), summing to 16 min.", "Together these used 8.1 vCPU-hours.", "These runs were for 3 cuts of its faces together."]}}